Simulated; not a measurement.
{"formula": "Cs2SnSe3", "space_group": "C2/m", "property": "effective masses", "method": {"name": "r²SCAN+rVV10 without spin–orbit coupling or phonons, as the bare bands' conductivity masses, averaged over each edge's carriers at 300 K", "program": "The DFT code and BoltzTraP2 26.3.1", "known_error": "In our tests against HSE06 with spin–orbit coupling, r²SCAN's mean masses were 8% off for the electrons of 12 semiconductors and 13% off for the holes of nine, which were mostly too light."}, "notes": ["A carrier's mass is the harmonic mean over directions.", "The distance to the next band is the least at one k-point, among the states within 0.1 eV of the edge.", "Spin–orbit coupling on its heavy atoms can change the masses markedly.", "The remaining notes are on the crystal's structure and ground state.", "The gap in r²SCAN+rVV10 is typically 20 to 30% too narrow, by our tests."], "structure": {"cell": {"a": 14.515, "b": 7.469, "c": 10.479, "beta": 123.91}, "sites": [["Cs", "4i", 0.0863, 0, 0.3662], ["Cs", "4i", 0.3054, 0, 0.1792], ["Sn", "4i", 0.3794, 0, 0.8106], ["Se", "4g", 0, 0.2424, 0], ["Se", "4i", 0.1948, 0, 0.7707], ["Se", "4i", 0.3901, 0, 0.5834]], "relaxed_in": "r²SCAN+rVV10", "starting_structure": "a measured one from the Crystallography Open Database"}, "values": {"electron_mass_mₑ": 1.1, "electron_masses_by_direction_mₑ": {"along b": 0.71, "at 4° from [10−1]": 1.1, "at 18° from [101]": 1.9}, "electron_density_of_states_mass_mₑ": 1.0, "effective_density_of_conduction_states_at_300_K_per_cm3": 2.6e+19, "conduction_bottom_at": "Γ", "distance_to_the_next_conduction_band_eV": 0.06, "hole_mass_mₑ": 1.9, "hole_masses_by_direction_mₑ": {"along b": 0.87, "at 16° from c": 3.4, "at 16° from the normal to the bc plane": 6.1}, "hole_density_of_states_mass_mₑ": 2.4, "effective_density_of_valence_states_at_300_K_per_cm3": 9.6e+19, "valence_top_at": "Γ", "distance_to_the_next_valence_band_eV": 0.0}, "ground_state": {"method": "r²SCAN+rVV10", "program": "dft", "energy_above_hull_meV_per_atom": 0, "magnetic_order": "none"}, "run_times": {"this_property": ["r²SCAN+rVV10 single point with band energies, 6 runs (12 atoms, 24 k-points): from 15 s (bands at 35 k-points) to 27 s (bands at 320 k-points) on 16 vCPUs, summing to 2.2 min.", "BoltzTraP2, band interpolation and Boltzmann transport (12 atoms, 9 bands, 697 irreducible k-points): 17 s on 4 vCPUs (AMD EPYC).", "Together these used 37 vCPU-minutes."]}}